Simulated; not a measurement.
{"formula": "Y3AuIn3Ge2", "space_group": "P-62m", "property": "Mössbauer parameters", "of": {"nucleus": "197Au"}, "method": {"name": "r²SCAN", "program": "dft", "known_error": "Those of linear gold(I) were 11 to 38% too small, and those of square-planar gold(III) up to 1.9 mm/s off, most of all where the measured one is near zero."}, "notes": ["Spin–orbit coupling is left out, which can move the gradients at and beside Au and In. In our tests it moved some heavy elements' by next to nothing, and Bi's in Bi₂Se₃ by over half.", "The line was fitted to shifts from −1.47 to +2.45 mm/s, so one outside that range may be further off."], "values": {"sites": {"Au": {"isomer_shift_mm_per_s": null, "quadrupole_splitting_mm_per_s": -0.76, "Vzz_1e21_V_per_m2": -7.2, "asymmetry": 0, "Vzz_axis": "along c"}}}, "structure": {"cell": {"a": 7.407, "c": 4.326}, "sites": [["Y", "3f", 0.4074, 0, 0], ["Au", "1a", 0, 0, 0], ["In", "3g", 0.7506, 0, 0.5], ["Ge", "2d", "1/3", "2/3", 0.5]], "relaxed_in": "r²SCAN", "starting_structure": "a calculated one from the Alexandria database"}, "ground_state": {"method": "r²SCAN", "program": "dft", "energy_above_hull_meV_per_atom": 47, "magnetic_order": "none"}, "notes_on_the_results": {"notes": ["The parameters are for atoms at rest. Velocities are for the γ ray of 77.3 keV. The splitting has the sign of eQVzz, for the ground level's tabulated quadrupole moment Q of +547 mb (Stone, IAEA, INDC(NDS)-0833, 2021).", "At Au the isomer shift comes out as +3.68 mm/s.", "By Löwdin's projections in the DFT code, Au's d orbitals hold 9.57 electrons, and dxy + dx²−y² − (dxz + dyz)/2 − dz² is 0.00, with z along the axis of Vzz. These counts move charge from anions to cations, so they compare only between sites with like neighbours, and to about 0.03 electron. A positive imbalance makes Vzz more positive, but uneven p orbitals, which aren't counted, often outweigh it.", "The isomer shift is against a source in Pt, from the density at the nucleus by a straight line that is fitted to the measured shifts of 12 sites. It misses those by nearly a fifth of their range, so the shift isn't given as a value."]}, "run_times": {"this_property": ["r²SCAN single point with electric field gradients (9 atoms, 2,299 k-points): 99 s on 4 vCPUs (Intel Xeon).", "r²SCAN single point with electric field gradients on a coarser k-mesh as a check (9 atoms, 1,215 k-points): 58 s on 4 vCPUs (Intel Xeon).", "r²SCAN single point (9 atoms, 588 k-points): 31 s on 4 vCPUs (AMD EPYC).", "Together these used 13 vCPU-minutes."]}}